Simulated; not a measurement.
{"formula": "ZnSb2F8", "space_group": "C2/m", "property": "Bader charges", "method": {"name": "r²SCAN+rVV10, with Bader's analysis of the density", "program": "our DFT code", "known_error": "In our tests on over 100 crystals, our DFT code's and VASP's mean charges of an element differed by 0.01 e in the median, and by about 0.3 e at most, in perchlorates, where our DFT code's match a calculation with all the electrons."}, "notes": ["A Bader charge is not an oxidation state: in a salt it's usually smaller, and in an alloy it also counts how the atoms share the space.", "Our own script averages the atoms' charges, and gives any maximum of the density on a bond between two like atoms of a non-metal or metalloid to those atoms.", "The values leave out spin–orbit coupling.", "The remaining notes are on the crystal's structure and ground state.", "The gap of a halide in r²SCAN+rVV10 is typically 25 to 35% too narrow, by our tests."], "structure": {"cell": {"a": 9.212, "b": 6.92, "c": 5.092, "beta": 107.15}, "sites": [["Zn", "2a", 0, 0, 0], ["Sb", "4i", 0.337, 0, 0.688], ["F", "4i", 0.1293, 0, 0.7305], ["F", "4i", 0.3919, 0, 0.0964], ["F", "8j", 0.142, 0.1985, 0.229]], "relaxed_in": "r²SCAN+rVV10", "starting_structure": "a calculated one from the Alexandria database"}, "values": {"mean_charges_e": {"Zn": 1.55, "Sb": 2.27, "F": -0.76}, "mean_basin_volumes_Å3": {"Zn": 8.6, "Sb": 17.1, "F": 14.0}}, "ground_state": {"method": "r²SCAN+rVV10", "program": "our DFT code", "energy_above_hull_meV_per_atom": 24, "magnetic_order": "none"}, "run_times": {"this_property": ["Our DFT code, r²SCAN+rVV10 single point with Bader charges (11 atoms, 256 k-points): 6 s on 16 vCPUs (AMD EPYC)."]}}